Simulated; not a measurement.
{"formula": "Zn3SeS2", "space_group": "Cc", "property": "electric field gradients and quadrupole couplings", "method": {"name": "r²SCAN", "program": "dft", "known_error": "In our tests on 74 crystals, 83 quadrupole couplings of various elements lay typically 10% from the measured ones, and within 25% four times in five, though small ones can be far off."}, "notes": ["The gradients are for atoms at rest. Vzz is the tensor's principal value of largest size. A coupling is the size of eQVzz/h, for the isotope's tabulated quadrupole moment Q (Stone, IAEA, INDC(NDS)-0833, 2021). A site's number counts its element's sites in the structure's order.", "The remaining notes are on the crystal's structure and ground state.", "The gap in r²SCAN is typically 20 to 30% too narrow, by our tests."], "caution": "Some of these results are doubtful; see the notes after them.", "structure": {"cell": {"a": 6.712, "b": 11.63, "c": 6.71, "beta": 109.46}, "sites": [["Zn", "4a", 0, 0.0828, 0], ["Zn", "4a", 0.0152, 0.2437, 0.5009], ["Zn", "4a", 0.0183, 0.4102, 0.0132], ["Se", "4a", 0.386, 0.0848, 0.1288], ["S", "4a", 0.3857, 0.2524, 0.6301], ["S", "4a", 0.3865, 0.417, 0.1297]], "relaxed_in": "r²SCAN", "starting_structure": "a calculated one from the Alexandria database"}, "values": {"sites": {"Zn1": {"Vzz_1e21_V_per_m2": 0.7, "asymmetry": 0.36, "Vzz_axis": "towards a neighbouring Se", "isotope": "67Zn", "quadrupole_coupling_size_MHz": 2.05, "highest_NQR_line_MHz": 0.601}, "Zn2": {"Vzz_1e21_V_per_m2": 0.69, "asymmetry": 0.19, "Vzz_axis": "towards a neighbouring Se", "isotope": "67Zn", "quadrupole_coupling_size_MHz": 2.03, "highest_NQR_line_MHz": 0.605}, "Zn3": {"Vzz_1e21_V_per_m2": -0.84, "asymmetry": 0.98, "isotope": "67Zn", "quadrupole_coupling_size_MHz": 2.47, "highest_NQR_line_MHz": 0.655}, "Se": {"Vzz_1e21_V_per_m2": -1.1, "asymmetry": 0.34}, "S1": {"Vzz_1e21_V_per_m2": 0.51, "asymmetry": 0.83, "isotope": "33S", "quadrupole_coupling_size_MHz": 0.854, "highest_NQR_line_MHz": 0.473}, "S2": {"Vzz_1e21_V_per_m2": 0.89, "asymmetry": 0.48, "isotope": "33S", "quadrupole_coupling_size_MHz": 1.49, "highest_NQR_line_MHz": 0.771}}}, "ground_state": {"method": "r²SCAN", "program": "dft", "energy_above_hull_meV_per_atom": 6, "magnetic_order": "none"}, "notes_on_the_results": {"notes": ["Where the asymmetry is near 1, Vzz's sign and axis say little."]}, "run_times": {"this_property": ["r²SCAN single point with electric field gradients (12 atoms, 180 k-points): 25 s on 4 vCPUs (AMD EPYC)."]}}